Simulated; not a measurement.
{"formula": "Ge3Si13", "space_group": "P1", "property": "Raman spectrum", "method": {"name": "harmonic modes at Γ, from force constants, Born charges and Raman tensors by perturbation theory in r²SCAN, with Placzek's formula for a powder's areas at 532 nm and 300 K, off resonance", "program": "The DFT code, with our own scripts for the modes, their symmetries and their areas", "known_error": "In our tests on 40 insulators, half of 110 measured Raman lines were met within 1.4%, and nine in ten within 7%; the line of largest area was the one that is measured strongest in 8 of 10 crystals (whose spectra we took from memory), and no efficiency was set against a measured one."}, "notes": ["Strongest means of largest area. Widths aren't calculated, and a narrow line may stand taller.", "Only a few kinds of bond are examined in naming a mode's motion, so it may also stretch others.", "Polar modes are given at their transverse frequencies, with only the Raman area that is scattered within about 15 cm⁻¹ of those. Their longitudinal and oblique waves scatter at other frequencies, and are left out of the lines, the total and the shares.", "Stability away from Γ wasn't calculated."], "caution": "Some of these results are doubtful; see the notes after them.", "structure": {"cell": {"a": 6.714, "b": 10.254, "c": 10.255, "alpha": 81.78, "beta": 70.9, "gamma": 83.74}, "sites": [["Ge", "1a", 0, 0, 0], ["Ge", "1a", 0.0008, 0.3736, 0.8759], ["Ge", "1a", 0.3724, 0.6059, 0.046], ["Ge", "1a", 0.5001, 0.8155, 0.062], ["Ge", "1a", 0.8728, 0.6735, 0.3581], ["Ge", "1a", 0.8739, 0.5506, 0.7305], ["Si", "1a", 0.0004, 0.2499, 0.2506], ["Si", "1a", -0.0003, 0.8787, 0.3754], ["Si", "1a", 0.0002, 0.755, 0.7478], ["Si", "1a", 0.0025, 0.498, 0.4966], ["Si", "1a", 0.3723, 0.8614, 0.2995], ["Si", "1a", 0.3725, 0.7369, 0.6708], ["Si", "1a", 0.3736, 0.1109, 0.5464], ["Si", "1a", 0.3746, 0.2329, 0.1717], ["Si", "1a", 0.3747, 0.4839, 0.4215], ["Si", "1a", 0.378, 0.9884, 0.9176], ["Si", "1a", 0.3794, 0.3597, 0.7941], ["Si", "1a", 0.4931, 0.6882, 0.4384], ["Si", "1a", 0.4962, 0.5636, 0.8082], ["Si", "1a", 0.499, 0.0631, 0.3134], ["Si", "1a", 0.5004, 0.1896, 0.9363], ["Si", "1a", 0.5008, 0.3127, 0.5613], ["Si", "1a", 0.5001, 0.4338, 0.1894], ["Si", "1a", 0.5002, 0.9393, 0.6854], ["Si", "1a", 0.8718, 0.1713, 0.857], ["Si", "1a", 0.8725, 0.0487, 0.2369], ["Si", "1a", 0.8722, 0.4203, 0.1126], ["Si", "1a", 0.8748, 0.2968, 0.4835], ["Si", "1a", 0.8739, 0.9249, 0.6084], ["Si", "1a", 0.8776, 0.7947, 0.982], ["Si", "1a", 0.9948, 0.6234, 0.1228], ["Si", "1a", 0.9994, 0.1264, 0.6239]], "relaxed_in": "r²SCAN", "starting_structure": "a calculated one from the Open Quantum Materials Database"}, "values": {"lines_allowed_by_symmetry": 93, "strongest_line_cm-1": 505, "strongest_line_percent_of_area": 17, "strongest_line_efficiency_1e-9_per_cm_per_sr": 1400, "total_efficiency_1e-9_per_cm_per_sr": 8300, "lines": [{"frequency_cm-1": 94, "symmetry": "A", "area_percent_of_strongest": "<1", "kinetic_energy_and_motion": "Ge 69%, Si 31%"}, {"frequency_cm-1": 95, "symmetry": "A", "area_percent_of_strongest": "<1", "kinetic_energy_and_motion": "Ge 64%, Si 36%"}, {"frequency_cm-1": 101, "symmetry": "A", "area_percent_of_strongest": "<1", "kinetic_energy_and_motion": "Ge 52%, Si 48%"}, {"frequency_cm-1": 102, "symmetry": "A", "area_percent_of_strongest": "<1", "kinetic_energy_and_motion": "Ge 59%, Si 41%"}, {"frequency_cm-1": 106, "symmetry": "A", "area_percent_of_strongest": "<1", "kinetic_energy_and_motion": "Ge 55%, Si 45%"}, {"frequency_cm-1": 112, "symmetry": "A", "area_percent_of_strongest": "<1", "kinetic_energy_and_motion": "Ge 62%, Si 38%"}, {"frequency_cm-1": 117, "symmetry": "A", "area_percent_of_strongest": "<1", "kinetic_energy_and_motion": "Si 67%, Ge 33%"}, {"frequency_cm-1": 120, "symmetry": "A", "area_percent_of_strongest": "<1", "kinetic_energy_and_motion": "Ge 54%, Si 46%"}, {"frequency_cm-1": 124, "symmetry": "A", "area_percent_of_strongest": 1, "kinetic_energy_and_motion": "Si 56%, Ge 44%"}, {"frequency_cm-1": 126, "symmetry": "A", "area_percent_of_strongest": "<1", "kinetic_energy_and_motion": "Ge 51%, Si 49%"}, {"frequency_cm-1": 134, "symmetry": "A", "area_percent_of_strongest": "<1", "kinetic_energy_and_motion": "Si 51%, Ge 49%"}, {"frequency_cm-1": 135, "symmetry": "A", "area_percent_of_strongest": "<1", "kinetic_energy_and_motion": "Si 51%, Ge 49%"}, {"frequency_cm-1": 137, "symmetry": "A", "area_percent_of_strongest": "<1", "kinetic_energy_and_motion": "Si 58%, Ge 42%"}, {"frequency_cm-1": 140, "symmetry": "A", "area_percent_of_strongest": 1, "kinetic_energy_and_motion": "Si 51%, Ge 49%"}, {"frequency_cm-1": 148, "symmetry": "A", "area_percent_of_strongest": "<1", "kinetic_energy_and_motion": "Si 67%, Ge 33%"}, {"frequency_cm-1": 152, "symmetry": "A", "area_percent_of_strongest": "<1", "kinetic_energy_and_motion": "Si 55%, Ge 45%"}, {"frequency_cm-1": 153, "symmetry": "A", "area_percent_of_strongest": "<1", "kinetic_energy_and_motion": "Si 62%, Ge 38%"}, {"frequency_cm-1": 160, "symmetry": "A", "area_percent_of_strongest": "<1", "kinetic_energy_and_motion": "Si 84%, Ge 16%"}, {"frequency_cm-1": 161, "symmetry": "A", "area_percent_of_strongest": 2, "kinetic_energy_and_motion": "Si 81%, Ge 19%"}, {"frequency_cm-1": 166, "symmetry": "A", "area_percent_of_strongest": "<1", "kinetic_energy_and_motion": "Si 70%, Ge 30%"}, {"frequency_cm-1": 172, "symmetry": "A", "area_percent_of_strongest": "<1", "kinetic_energy_and_motion": "Si 83%, Ge 17%"}, {"frequency_cm-1": 174, "symmetry": "A", "area_percent_of_strongest": "<1", "kinetic_energy_and_motion": "Si 91%"}, {"frequency_cm-1": 179, "symmetry": "A", "area_percent_of_strongest": "<1", "kinetic_energy_and_motion": "Si 89%"}, {"frequency_cm-1": 184, "symmetry": "A", "area_percent_of_strongest": "<1", "kinetic_energy_and_motion": "Si 80%, Ge 20%"}, {"frequency_cm-1": 190, "symmetry": "A", "area_percent_of_strongest": 1, "kinetic_energy_and_motion": "Si 89%"}, {"frequency_cm-1": 194, "symmetry": "A", "area_percent_of_strongest": "<1", "kinetic_energy_and_motion": "Si 92%"}, {"frequency_cm-1": 200, "symmetry": "A", "area_percent_of_strongest": "<1", "kinetic_energy_and_motion": "Si 90%"}, {"frequency_cm-1": 201, "symmetry": "A", "area_percent_of_strongest": "<1", "kinetic_energy_and_motion": "Si 90%"}, {"frequency_cm-1": 204, "symmetry": "A", "area_percent_of_strongest": "<1", "kinetic_energy_and_motion": "Si 84%, Ge 16%"}, {"frequency_cm-1": 210, "symmetry": "A", "area_percent_of_strongest": 2, "kinetic_energy_and_motion": "Si 88%"}, {"frequency_cm-1": 221, "symmetry": "A", "area_percent_of_strongest": 10, "kinetic_energy_and_motion": "Si 72%, Ge 28%"}, {"frequency_cm-1": 227, "symmetry": "A", "area_percent_of_strongest": 3, "kinetic_energy_and_motion": "Si 85%, Ge 15%"}, {"frequency_cm-1": 240, "symmetry": "A", "area_percent_of_strongest": 2, "kinetic_energy_and_motion": "Si 78%, Ge 22%"}, {"frequency_cm-1": 241, "symmetry": "A", "area_percent_of_strongest": 2, "kinetic_energy_and_motion": "Si 74%, Ge 26%"}, {"frequency_cm-1": 251, "symmetry": "A", "area_percent_of_strongest": 8, "kinetic_energy_and_motion": "Si 50%, Ge 50%"}, {"frequency_cm-1": 254, "symmetry": "A", "area_percent_of_strongest": 17, "kinetic_energy_and_motion": "Ge 72%, Si 28%"}, {"frequency_cm-1": 268, "symmetry": "A", "area_percent_of_strongest": 7, "kinetic_energy_and_motion": "Si 56%, Ge 44%"}, {"frequency_cm-1": 277, "symmetry": "A", "area_percent_of_strongest": "<1", "kinetic_energy_and_motion": "Si 70%, Ge 30%"}, {"frequency_cm-1": 286, "symmetry": "A", "area_percent_of_strongest": 4, "kinetic_energy_and_motion": "Si 83%, Ge 17%"}, {"frequency_cm-1": 286, "symmetry": "A", "area_percent_of_strongest": 5, "kinetic_energy_and_motion": "Si 86%"}, {"frequency_cm-1": 296, "symmetry": "A", "area_percent_of_strongest": "<1", "kinetic_energy_and_motion": "Si 84%, Ge 16%"}, {"frequency_cm-1": 306, "symmetry": "A", "area_percent_of_strongest": 4, "kinetic_energy_and_motion": "Si 82%, Ge 18%"}, {"frequency_cm-1": 309, "symmetry": "A", "area_percent_of_strongest": 1, "kinetic_energy_and_motion": "Si 84%, Ge 16%"}, {"frequency_cm-1": 316, "symmetry": "A", "area_percent_of_strongest": 3, "kinetic_energy_and_motion": "Si 87%"}, {"frequency_cm-1": 321, "symmetry": "A", "area_percent_of_strongest": 3, "kinetic_energy_and_motion": "Si 83%, Ge 17%"}, {"frequency_cm-1": 335, "symmetry": "A", "area_percent_of_strongest": 2, "kinetic_energy_and_motion": "Si 88%"}, {"frequency_cm-1": 335, "symmetry": "A", "area_percent_of_strongest": 1, "kinetic_energy_and_motion": "Si 84%, Ge 16%; stretches Ge–Si"}, {"frequency_cm-1": 343, "symmetry": "A", "area_percent_of_strongest": 1, "kinetic_energy_and_motion": "Si 86%"}, {"frequency_cm-1": 352, "symmetry": "A", "area_percent_of_strongest": 7, "kinetic_energy_and_motion": "Si 90%"}, {"frequency_cm-1": 365, "symmetry": "A", "area_percent_of_strongest": 2, "kinetic_energy_and_motion": "Si 91%"}, {"frequency_cm-1": 369, "symmetry": "A", "area_percent_of_strongest": 4, "kinetic_energy_and_motion": "Si 87%; stretches Ge–Si"}, {"frequency_cm-1": 374, "symmetry": "A", "area_percent_of_strongest": 3, "kinetic_energy_and_motion": "Si 92%"}, {"frequency_cm-1": 379, "symmetry": "A", "area_percent_of_strongest": 2, "kinetic_energy_and_motion": "Si 89%; stretches Ge–Si"}, {"frequency_cm-1": 383, "symmetry": "A", "area_percent_of_strongest": 2, "kinetic_energy_and_motion": "Si 88%; stretches Ge–Si"}, {"frequency_cm-1": 386, "symmetry": "A", "area_percent_of_strongest": 2, "kinetic_energy_and_motion": "Si 86%; stretches Ge–Si"}, {"frequency_cm-1": 390, "symmetry": "A", "area_percent_of_strongest": 16, "kinetic_energy_and_motion": "Si 89%; stretches Ge–Si"}, {"frequency_cm-1": 393, "symmetry": "A", "area_percent_of_strongest": 10, "kinetic_energy_and_motion": "Si 84%, Ge 16%; stretches Ge–Si"}, {"frequency_cm-1": 396, "symmetry": "A", "area_percent_of_strongest": 11, "kinetic_energy_and_motion": "Si 85%; stretches Ge–Si"}, {"frequency_cm-1": 398, "symmetry": "A", "area_percent_of_strongest": 22, "kinetic_energy_and_motion": "Si 85%, Ge 15%; stretches Ge–Si"}, {"frequency_cm-1": 401, "symmetry": "A", "area_percent_of_strongest": 18, "kinetic_energy_and_motion": "Si 86%; stretches Ge–Si"}, {"frequency_cm-1": 405, "symmetry": "A", "area_percent_of_strongest": 9, "kinetic_energy_and_motion": "Si 92%; stretches Ge–Si and Si–Si"}, {"frequency_cm-1": 414, "symmetry": "A", "area_percent_of_strongest": 6, "kinetic_energy_and_motion": "Si 92%; stretches Ge–Si and Si–Si"}, {"frequency_cm-1": 417, "symmetry": "A", "area_percent_of_strongest": 3, "kinetic_energy_and_motion": "Si 94%; stretches Si–Si and Ge–Si"}, {"frequency_cm-1": 423, "symmetry": "A", "area_percent_of_strongest": 3, "kinetic_energy_and_motion": "Si 94%; stretches Si–Si and Ge–Si"}, {"frequency_cm-1": 427, "symmetry": "A", "area_percent_of_strongest": 8, "kinetic_energy_and_motion": "Si 94%; stretches Si–Si and Ge–Si"}, {"frequency_cm-1": 437, "symmetry": "A", "area_percent_of_strongest": 14, "kinetic_energy_and_motion": "Si 96%; stretches Si–Si and Ge–Si"}, {"frequency_cm-1": 442, "symmetry": "A", "area_percent_of_strongest": 3, "kinetic_energy_and_motion": "Si 97%; stretches Si–Si"}, {"frequency_cm-1": 443, "symmetry": "A", "area_percent_of_strongest": 3, "kinetic_energy_and_motion": "Si 98%; stretches Si–Si"}, {"frequency_cm-1": 447, "symmetry": "A", "area_percent_of_strongest": 4, "kinetic_energy_and_motion": "Si 97%; stretches Si–Si"}, {"frequency_cm-1": 449, "symmetry": "A", "area_percent_of_strongest": 13, "kinetic_energy_and_motion": "Si 96%; stretches Si–Si"}, {"frequency_cm-1": 454, "symmetry": "A", "area_percent_of_strongest": 3, "kinetic_energy_and_motion": "Si 98%; stretches Si–Si"}, {"frequency_cm-1": 460, "symmetry": "A", "area_percent_of_strongest": 1, "kinetic_energy_and_motion": "Si 99%; stretches Si–Si"}, {"frequency_cm-1": 461, "symmetry": "A", "area_percent_of_strongest": 2, "kinetic_energy_and_motion": "Si 100%; stretches Si–Si"}, {"frequency_cm-1": 463, "symmetry": "A", "area_percent_of_strongest": 2, "kinetic_energy_and_motion": "Si 100%; stretches Si–Si"}, {"frequency_cm-1": 464, "symmetry": "A", "area_percent_of_strongest": 1, "kinetic_energy_and_motion": "Si 100%; stretches Si–Si"}, {"frequency_cm-1": 466, "symmetry": "A", "area_percent_of_strongest": 3, "kinetic_energy_and_motion": "Si 100%; stretches Si–Si"}, {"frequency_cm-1": 468, "symmetry": "A", "area_percent_of_strongest": 4, "kinetic_energy_and_motion": "Si 100%; stretches Si–Si"}, {"frequency_cm-1": 469, "symmetry": "A", "area_percent_of_strongest": 1, "kinetic_energy_and_motion": "Si 100%; stretches Si–Si"}, {"frequency_cm-1": 472, "symmetry": "A", "area_percent_of_strongest": 1, "kinetic_energy_and_motion": "Si 100%; stretches Si–Si"}, {"frequency_cm-1": 473, "symmetry": "A", "area_percent_of_strongest": 2, "kinetic_energy_and_motion": "Si 100%; stretches Si–Si"}, {"frequency_cm-1": 476, "symmetry": "A", "area_percent_of_strongest": 5, "kinetic_energy_and_motion": "Si 99%; stretches Si–Si"}, {"frequency_cm-1": 478, "symmetry": "A", "area_percent_of_strongest": 1, "kinetic_energy_and_motion": "Si 99%; stretches Si–Si"}, {"frequency_cm-1": 478, "symmetry": "A", "area_percent_of_strongest": "<1", "kinetic_energy_and_motion": "Si 100%; stretches Si–Si"}, {"frequency_cm-1": 481, "symmetry": "A", "area_percent_of_strongest": 3, "kinetic_energy_and_motion": "Si 100%; stretches Si–Si"}, {"frequency_cm-1": 481, "symmetry": "A", "area_percent_of_strongest": 2, "kinetic_energy_and_motion": "Si 100%; stretches Si–Si"}, {"frequency_cm-1": 483, "symmetry": "A", "area_percent_of_strongest": 2, "kinetic_energy_and_motion": "Si 100%; stretches Si–Si"}, {"frequency_cm-1": 485, "symmetry": "A", "area_percent_of_strongest": "<1", "kinetic_energy_and_motion": "Si 100%; stretches Si–Si"}, {"frequency_cm-1": 486, "symmetry": "A", "area_percent_of_strongest": 2, "kinetic_energy_and_motion": "Si 100%; stretches Si–Si"}, {"frequency_cm-1": 486, "symmetry": "A", "area_percent_of_strongest": 2, "kinetic_energy_and_motion": "Si 100%; stretches Si–Si"}, {"frequency_cm-1": 492, "symmetry": "A", "area_percent_of_strongest": 11, "kinetic_energy_and_motion": "Si 100%; stretches Si–Si"}, {"frequency_cm-1": 504, "symmetry": "A", "area_percent_of_strongest": 99, "kinetic_energy_and_motion": "Si 99%; stretches Si–Si"}, {"frequency_cm-1": 505, "symmetry": "A", "area_percent_of_strongest": 100, "kinetic_energy_and_motion": "Si 99%; stretches Si–Si"}, {"frequency_cm-1": 507, "symmetry": "A", "area_percent_of_strongest": 87, "kinetic_energy_and_motion": "Si 99%; stretches Si–Si"}], "optical_modes_by_where_symmetry_allows_them": {"Raman and infrared": "93A"}, "mean_electronic_permittivity": 12.21}, "ground_state": {"method": "r²SCAN", "program": "dft", "energy_above_hull_meV_per_atom": 5, "magnetic_order": "none"}, "notes_on_the_results": {"notes": ["The line at 504 cm⁻¹ is 99% as strong as the strongest, so a small error could make them change places.", "A spectrum might not resolve the strongest and the line at 503.6 cm⁻¹. As one line, they would have an efficiency of 2798 × 10⁻⁹ per cm and steradian, but only vibrations that symmetry makes equal count as one line here.", "In the vibration at 505 cm⁻¹, with the largest move of an atom taken as 0.1 Å, the first-order changes of length include −0.12 to +0.18 Å for Si–Si (2.35 to 2.37 Å long, and changing most at 2.36) and −0.03 to +0.04 Å for Ge–Si (2.39 to 2.40 Å long).", "With a least direct gap of only 1.06 eV in r²SCAN, the Raman strengths are rough, and in our test a gap of 1.2 eV gave ZnO the wrong strongest line. They grow fast as a gap narrows, so any error in the gap shows in them, and a laser of 2.33 eV that is near the real gap, or above it, gives other strengths, by resonance.", "The remaining notes are on the crystal's structure and ground state.", "At its size, the gap in r²SCAN is typically 20 to 40% too narrow, by our tests, and can be under half the real one."]}, "run_times": {"this_property": ["r²SCAN DFPT Γ-point phonons, permittivity and Born charges with their ground state (32 atoms, 40 k-points, 105-point k-mesh for the density and further k-points of its own for the field's response): 8.2 min on 16 vCPUs (AMD EPYC).", "r²SCAN DFPT Raman tensors and χ⁽²⁾ with their ground state (32 atoms, 36 k-points, 96-point k-mesh for the density and further k-points of its own for the field's response): 69 min on 16 vCPUs (Intel Xeon).", "Together these used 21 vCPU-hours."]}}